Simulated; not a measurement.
{"formula": "MoCoZn", "space_group": "I4mm", "property": "optical response and colour of a metal", "method": {"name": "r²SCAN", "program": "dft", "known_error": "In our tests on 21 metals, its reflectance near 633 nm missed the measured one by 4 percentage points in the median, but by 19 to 28 in copper, TiN and AuAl₂, and in an earlier test by 38 in VN."}, "notes": ["The spectrum is that of independent particles, without local fields or spin–orbit coupling. The free electrons' damping isn't calculated, but taken as 0.1 eV. The transitions between bands are smeared by 0.1 eV, and their lifetimes, which would smooth peaks and dips, are left out.", "A reflectance is a flat surface's at normal incidence, and the colour is that of its mirror reflection in daylight. They and ε are means over polarisations. The film is free-standing and has that mean ε, and the sunlight is AM1.5G. The sphere is far smaller than the wavelength, and a value for a range is a mean over photon energy.", "These are the figures of the magnetic order that is given, and can change much with that order. The plasma energy and colour can be far off if the moments are false.", "The lowest plasmon is taken as the first energy at which ε₁ rises through zero with an ε₂ under 2, or under 5 if that zero is sharp. The strongest peak of energy loss can lie far higher. Over 8 eV ε₁ often grazes zero, so the plasmon can be many eV wide, and another zero could have counted. Its energy hasn't been tested against measurement.", "The remaining notes are on the crystal's structure and ground state.", "r²SCAN puts the magnetic metals Cr, Fe and Co too low in energy beside many of their compounds, so one that has been made can seem unstable, most of all where that element is among its competing phases.", "r²SCAN can give a metal moments that are too large, or that the real one lacks, and can choose the wrong order."], "values": {"unscreened_plasma_energy_of_free_electrons_eV": 4.81, "least_unscreened_plasma_energy_over_polarisations_eV": 2.52, "polarisation_of_plasmon_and_onset": "across c", "lowest_plasmon_eV": 16.9, "interband_onset_eV": null, "reflectance_percent": {"450 nm": 56, "550 nm": 58, "633 nm": 59, "650 nm": 59}, "permittivity_at_633_nm": {"ε1": 4.6, "ε2": 32}, "interband_ε2": {"0.5 eV": 34, "0.75 eV": 39, "1 eV": 27, "1.25 eV": 27, "1.5 eV": 27, "2 eV": 31, "3 eV": 23, "5 eV": 11}, "colour_CIELAB": {"L*": 81, "a*": 0, "b*": 1, "C*": 1}, "sunlight_absorbed_by_an_opaque_piece_percent": 41, "daylight_through_a_10_nm_film_percent": 15, "width_of_hyperbolic_range_eV": 0.0, "absorption_of_a_small_sphere_in_water_um2_per_um3": {"400 to 700 nm": 9.7, "700 to 1350 nm": 4.2}, "mean_interband_ε2_from_800_to_2500_nm": 31}, "structure": {"cell": {"a": 2.76, "c": 10.442}, "sites": [["Mo", "2a", 0, 0, 0], ["Co", "2a", 0, 0, 0.3413], ["Zn", "2a", 0, 0, 0.6881]], "relaxed_in": "r²SCAN", "starting_structure": "a calculated one from the Alexandria database"}, "ground_state": {"method": "r²SCAN", "program": "dft", "energy_above_hull_meV_per_atom": 90, "magnetic_order": "antiferromagnetic"}, "notes_on_the_results": {"notes": ["The free electrons' plasma energy is 4.81 eV (5.6 across c and 2.5 along c). The plasmon is given for light polarised across c, where the crystal conducts best. That polarisation's ε₁ first rises through zero at 1.02 eV, but with an ε₂ of 24 that is too damped to count as a plasmon. The lowest zero that is sharp, or has little loss, is the plasmon at 16.90 eV.", "Up to 8 eV, the mean ε₂ of the transitions between bands has a local peak of 33 at 1.8 eV. For light polarised across c, the ε₂ of the transitions between bands is already over 1 at 0.3 eV, the lowest energy that is looked at, so no onset is given. A clear window, in which it stays under 1 just above the plasmon, is looked for only where the plasmon lies under 5 eV.", "At 633 nm, depending on the polarisation, it reflects 60% across c and 56% along c, a contrast of 5 points by the unrounded values.", "The absorption of a small sphere of it in water has no strong, clear peak between 0.5 and 5 eV, but rises to 45 μm² per μm³ by 5 eV. The sphere's plasmon needs ε₁ near −3.5 and a small ε₂.", "From 2.20 eV to 3.07 eV, ε₁ is negative for one polarisation and positive for another, and that is the widest of several such stretches. But to count as hyperbolic it has to be larger in size than ε₂ in both, and no such range is 0.05 eV wide. Within that stretch it comes nearest at 2.48 eV, where ε is −2.3 + 26i across c and 3.4 + 28i along c."]}, "run_times": {"this_property": ["r²SCAN single point with independent-particle optics (6 atoms, 1,200 k-points, 600-point k-mesh for the optics, 90 bands, k·p interpolation between the k-points, spin-polarised): 2.7 min on 4 vCPUs (AMD EPYC)."]}}